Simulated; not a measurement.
{"property": "capture of carriers at a defect's level", "host": "4H-SiC", "formula": "SiC", "space_group": "P6_3mc", "defect": "Si on a site of C next to an interstitial F", "symbol": "Si_C–F_i", "level": "(+2/+1)", "lies_on": "the quasi-cubic site of C", "method": "Every value is calculated by DFT, and not measured, in our plane-wave PAW DFT code. Each is under its method's name: the screened hybrid HSE06; DD-r²SCAN, which is r²SCAN with a share of 1/ε∞ = 0.151 of unscreened exact exchange; the middle-range hybrid HISS; or plain r²SCAN, whose gap is too narrow. The cell has 160 sites, on r²SCAN's lattice, with a shifted 2×2×2 k-mesh and smooth cutoffs centred on 510 eV (HSE06 and HISS) and 570 eV (DD-r²SCAN and r²SCAN). Each charge's start came from a search of many sites, shapes and spins in r²SCAN and HSE06, on an earlier build. HSE06 relaxed those starts. To find two states that a downhill path joins, one charge's structure is then given the other charge and relaxed. Each method relaxed both states at those spins, and followed each along the line through the minima, with closed shells kept unpolarised. Lower electronic states were searched for at both minima's structures, and not at the other points. The points take a looser SCF tolerance than the default, which moved a test's energy by under 0.2 meV. Where the carrier leaves its orbital on the defect, the difference of the two curves is extended as a straight line. Levels have Kumagai and Oba's correction (Phys. Rev. B 89, 195205), and count from that method's own band edges. The ions beyond the cell are added, as a second vibration that a point charge displaces, to the relaxation energies, Huang–Rhys factors, light, barriers and cross-sections. Cross-sections follow Alkauskas, Yan and Van de Walle (Phys. Rev. B 90, 075202), on each method's anharmonic curves. All take HSE06's electron–phonon coupling with the bands within 26 meV of the edge, uncorrected for the cell's charge, and a point charge's Sommerfeld factor at HSE06's harmonic mean mass. That analysis is by our own code. There is no spin–orbit coupling, dispersion term, vibrational entropy or narrowing of the gap by vibrations.", "lab_check": {"result": "This kind missed most of the marks that were set before it was compared with measurements. Only its levels passed. The figures are HSE06's, mostly for Si, Ge and GaN, and no gate oxide or silicon nitride was checked.", "levels": "Passed in HSE06 and DD-r²SCAN, and missed in the other two. 55 of 57 were found, and missed by 0.13 eV on average (10% of the gap), and by up to 0.67. DD-r²SCAN's missed by 0.13, HISS's by 0.18 and r²SCAN's by 0.28. Differences within a host missed by 0.14 eV, which is 90% of their mean size, though those over 0.2 eV had the right sign in 93% of pairs. The only three in oxides (Ga₂O₃ and ZnO) were all about 0.4 eV too shallow (34 to 71% of their depth). HSE06's gaps of GaN and AlN are 8% too narrow, and the other hybrids' 5 to 16% too wide. Oxides' gaps may be further off.", "relaxation_energies": "Missed. 20 were too large by 0.17 eV on average (53% of the measured mean), as an offset and not a factor, and the other hybrids' were larger still. In GaN about 0.07 eV of that comes from how the measured ones are defined. Changes within a host were good to 28%, and those over 0.1 eV had the right sign in 96% of pairs. Ten phonon energies were 37% too low, largely as they leave out the ions beyond the cell.", "light": "Missed. All 16 energies were too low, by 0.45 eV on average (17%; DD-r²SCAN's missed by 12% and HISS's by 11%) and by up to 1.3 in ZnO, though changes over 0.2 eV within a host all had the right sign. Ten widths in GaN were within 11% on average, but their order was unreliable.", "cross_sections": "Missed badly. 30 of 44 got a value. The 16 that release under three times their relaxation energy were off by a median factor of 10, and by up to 10⁵. The other 14 were off by a median factor of about 6,000, and by up to 10¹⁰ or more, nearly all too low, as were all 7 at attractive centres.", "barriers": "Missed. The cross-sections' own had a value for only 11, which missed by 0.02 eV on average, or as much as their size. Of the 16 classical barriers on the curves, 8 were under 0.1 eV, and the rest were 0.12 to 2.3 eV. So a high barrier or a small cross-section here doesn't show that the real capture is slow."}, "known_error": "A random sample, of 69 levels of 25 defects, was repeated in HSE06 in a cell about twice as large, at one k-point. In gaps over 2 eV the levels moved by 0.3% of the gap on average, the relaxation energies by 1.5% of their mean and the barriers by 5% of theirs. In narrower gaps those were 1.3%, 7% and 27%, the last mostly in a few cases. Cross-sections typically moved under twofold, but at worst by over 10⁵ (in Ge). By the later, fuller set of those repeats, about one in nine distances between the minima, and one in seven Huang–Rhys factors, moved by 10% or more. Searching 26 crossings in all coordinates changed their barriers by about 20% of their mean, and lowered 5 by over 0.1 eV. In a small cell, VASP's HSE06 repeated 172 sums of the two relaxation energies to 0.3% of their mean in the wider gaps, and to 0.5% in the narrower. In one more it ended in another electronic state, and was 55% higher. A barrier that rests on an extended curve is rough. Searching 61 defects again, with three times the random moves, found a lower state at 7 of their 183 stable charges (4%).", "definitions": "Q is the mass-weighted distance along the straight line from the higher charge's minimum (x = 0) to the lower's (x = 1). A charge's relaxation energy is its energy at the other's structure above its own minimum. Its phonon energy is from the cell's curvature along Q about that minimum, and its Huang–Rhys factor counts the phonons in its relaxation. A barrier on the curves is the least classical energy at which the two states meet, with the carrier at its band's edge. Tunnelling or a crossing off the line can make a real activation energy far lower, and a repulsive centre's field adds to it. Marcus's is (released − λ)²/4λ, for the mean relaxation energy λ, where the two are within twofold. A capture is inverted if it releases more than the final charge's relaxation energy. Light's energies are vertical ones, between the level and that band's edge. They're given where they lie in the gap and both charges keep the carrier on the defect, and don't show that it glows. A width is at half height, for a Gaussian. It takes one vibration along the line for all those in the cell, and so is narrower than they would give wherever soft and stiff ones both take part. A cross-section is for direct capture by many phonons alone, into one final structure, and is the coefficient over √(3kT/m), with the density-of-states mass. It leaves out capture through excited or hydrogen-like states, other vibrations, Auger capture and light, so a real one can be far larger. The carrier is taken to be in its band, though many oxides trap holes by themselves. A host's atom between the sites, with an empty site beside it, has sometimes just swung aside by about 1 Å, with its bonds whole. A small v is a vacancy.", "notes_with_values_in_HSE06_unless_they_name_another_method": ["Some of these results are doubtful; see the notes after them."], "band_gap_eV": {"HSE06": 3.14, "DD-r²SCAN": 3.5, "HISS": 3.68, "r²SCAN": 2.61}, "level_above_valence_band_eV": {"HSE06": 0.3, "DD-r²SCAN": 0.45, "HISS": 0.49, "r²SCAN": 0.0}, "distance_between_the_minima_u½Å": {"HSE06": 1.81, "DD-r²SCAN": 1.88, "HISS": 1.8, "r²SCAN": 1.78}, "longest_move_of_an_atom_Å": {"HSE06": 0.22, "DD-r²SCAN": 0.24, "HISS": 0.22, "r²SCAN": 0.22}, "part_of_each_relaxation_energy_from_ions_beyond_the_cell_eV": 0.09, "states": [{"charge": 2, "net_spin_μB": 1, "structure_in_HSE06": "One Si lies 0.72 Å from a 4-fold site of C, with 1 F at 1.68 Å, 3 Si at 2.14 to 2.29 Å and 3 C at 2.58 to 2.68 Å. One F lies between the sites, with 2 Si at 1.65 to 1.68 Å. Those two atoms are 1.68 Å apart.", "relaxation_energy_eV": {"HSE06": 0.54, "DD-r²SCAN": 0.57, "HISS": 0.68, "r²SCAN": 0.42}, "phonon_energy_meV": {"HSE06": 35, "DD-r²SCAN": 34, "HISS": 38, "r²SCAN": 33}, "Huang_Rhys_factor": {"HSE06": 14.0, "DD-r²SCAN": 15.0, "HISS": 16.0, "r²SCAN": 11.0}}, {"charge": 1, "net_spin_μB": 0, "structure_in_HSE06": "One Si lies 0.60 Å from a 4-fold site of C, with 1 F at 1.67 Å, 3 Si at 2.12 to 2.16 Å and 2 C at 2.65 to 2.72 Å. One F lies between the sites, with 2 Si at 1.62 to 1.67 Å. Those two atoms are 1.67 Å apart.", "relaxation_energy_eV": {"HSE06": 0.8, "DD-r²SCAN": 0.86, "HISS": 0.9, "r²SCAN": 0.75}, "phonon_energy_meV": {"HSE06": 45, "DD-r²SCAN": 46, "HISS": 48, "r²SCAN": 45}, "Huang_Rhys_factor": {"HSE06": 16.0, "DD-r²SCAN": 18.0, "HISS": 17.0, "r²SCAN": 16.0}}], "electron_capture": {"reaction": "Si_C–F_i(+2) + e⁻ → Si_C–F_i(+1)", "centre": "attractive", "energy_released_eV": {"HSE06": 2.84, "DD-r²SCAN": 3.06, "HISS": 3.2, "r²SCAN": 2.61}, "barrier_rests_on_an_extended_curve_in": "HSE06, DD-r²SCAN, HISS and r²SCAN", "Marcus's_barrier_eV": {"HSE06": 1.75, "DD-r²SCAN": 1.92, "HISS": 1.83, "r²SCAN": 1.77}, "emitted_light_eV": {"HSE06": 2.04, "DD-r²SCAN": 2.2, "HISS": 2.3, "r²SCAN": 1.86}, "its_width_at_0_K_eV": {"HSE06": 0.49, "DD-r²SCAN": 0.5, "HISS": 0.52, "r²SCAN": 0.47}, "doubts_on_the_cross_section": "In HSE06 the capture releases over three times its relaxation energy, where one vibration gives far too little, and other routes usually take over. An attractive centre often captures much faster through its hydrogen-like states.", "direct_multiphonon_cross_section_at_300_K_cm²": {"HSE06": 6e-23, "DD-r²SCAN": 6e-24, "HISS": 1.4e-24, "r²SCAN": 7.2e-22}, "its_range_among_the_hybrids_in_decades": 1.6, "in_HSE06": {"coupling_eV_per_u½Å": 0.091, "coupling_taken_at": "Si_C–F_i(+2)", "Sommerfeld_factor_at_300_K": 19.0, "coefficient_at_300_K_cm³_per_s": 1.2e-15, "cross_section_cm²": {"150 K": 1.9e-24, "450 K": 2.3e-21}, "its_activation_energy_near_300_K_eV": 0.2}}, "hole_capture": {"reaction": "Si_C–F_i(+1) + h⁺ → Si_C–F_i(+2)", "centre": "repulsive", "energy_released_eV": {"HSE06": 0.3, "DD-r²SCAN": 0.45, "HISS": 0.49, "r²SCAN": 0.0}, "barrier_rests_on_an_extended_curve_in": "HSE06 and DD-r²SCAN", "barrier_on_the_curves_eV": {"HSE06": 0.05, "DD-r²SCAN": 0.02, "HISS": 0.02}, "Marcus's_barrier_eV": {"HSE06": 0.05, "DD-r²SCAN": 0.03, "HISS": 0.03, "r²SCAN": 0.15}, "absorbed_light_that_frees_the_carrier_eV": {"HSE06": 1.1, "DD-r²SCAN": 1.3, "HISS": 1.39, "r²SCAN": 0.75}, "direct_multiphonon_cross_section_at_300_K_cm²": {"HSE06": 3.2e-18, "DD-r²SCAN": 1.1e-17, "HISS": 8.9e-18, "r²SCAN": 2.9e-20}, "its_range_among_the_hybrids_in_decades": 0.5, "in_HSE06": {"coupling_eV_per_u½Å": 0.023, "coupling_taken_at": "Si_C–F_i(+2)", "Sommerfeld_factor_at_300_K": 0.0028, "coefficient_at_300_K_cm³_per_s": 2.9e-11, "cross_section_cm²": {"150 K": 4.4e-19, "450 K": 8.2e-18}, "its_activation_energy_near_300_K_eV": 0.07}}, "agreement_between_methods": {"the_level_lies": {"in the gap's lower half": "HSE06, DD-r²SCAN and HISS", "outside the gap": "r²SCAN"}, "the_lower_barrier_on_the_curves_is": {"the hole's": "HSE06, DD-r²SCAN, HISS and r²SCAN"}, "the_electron's_capture_is": {"inverted": "HSE06, DD-r²SCAN, HISS and r²SCAN"}, "the_hole's_capture_is": {"not inverted": "HSE06, DD-r²SCAN, HISS and r²SCAN"}, "range_of_λ_among_the_hybrids_as_percent_of_its_mean": 16}, "atoms_in_HSE06": {"orbital_that_takes_the_carrier": "By Löwdin's projections at x = 0.5 and one k-point, which can make like atoms differ, it has 32% on Si1 (mostly p), 16% on C3 (mostly p) and 13% on Si5 (mostly p), and 7% on the half of the atoms that is furthest from the defect.", "bonds_and_near_distances_that_change_most_Å_from_+2_to_+1": ["Si1–C3 2.58 → 2.85", "Si5–Si1 2.292 → 2.164", "Si6–C3 1.922 → 1.834", "C9–Si7 1.944 → 1.898", "C6–Si5 1.837 → 1.880", "Si5–C7 1.838 → 1.880", "Si3–Si1 2.144 → 2.116"], "columns": "atom | place at x = 0, in Å from the defect's middle | move to x = 1, in Å | moments at x = 0 and 1, in μB", "nearest_atoms": ["F1 | 0.00 0.84 0.01 | -0.03 0.07 0.04 | 0.05 0.00", "Si1 | 0.00 -0.84 -0.01 | 0.01 0.08 0.11 | 0.26 0.00", "Si2 | 0.00 2.10 1.07 | 0.00 0.05 0.03 | 0.01 0.00", "Si3 | 1.84 -1.23 1.03 | -0.01 0.02 0.04 | 0.03 0.00", "Si4 | -1.84 -1.25 1.02 | 0.01 0.01 0.04 | 0.03 0.00", "Si5 | 0.00 -0.22 -2.21 | 0.00 -0.11 0.19 | 0.16 0.00", "C1 | -1.60 2.60 0.32 | -0.01 0.03 0.01 | 0.00 0.00", "C2 | 1.60 2.62 0.32 | 0.01 0.01 0.00 | 0.00 0.00", "C3 | 0.00 -2.08 -2.27 | 0.00 -0.06 -0.12 | 0.16 0.00", "C4 | 1.57 -2.94 0.29 | -0.02 0.03 -0.01 | 0.00 0.00", "C5 | -1.60 -2.97 0.29 | 0.01 0.02 -0.01 | 0.00 0.00", "C6 | -1.58 0.72 -2.26 | 0.02 -0.02 0.00 | 0.02 0.00", "C7 | 1.58 0.73 -2.26 | -0.02 -0.02 0.00 | 0.02 0.00", "C8 | 3.16 -0.16 0.30 | 0.00 0.00 0.01 | 0.00 0.00", "Si6 | 0.00 -2.03 -4.19 | 0.00 -0.01 -0.04 | 0.05 0.00", "C9 | 0.00 -0.19 -4.68 | 0.00 -0.01 -0.06 | 0.00 0.00", "Si7 | 0.00 -0.18 -6.63 | 0.00 0.00 -0.01 | 0.00 0.00"]}, "curves_in_HSE06": {"columns": "x | Q in u½Å | the cell's energy in eV above its own minimum, of Si_C–F_i(+2) | of Si_C–F_i(+1). Brackets mark a point that the curve leaves out, as one charge's electrons are changing their state there or before it, and a dash one that wasn't obtained.", "points": ["-2.70 | -4.89 | 2.590 | –", "-1.84 | -3.33 | 1.347 | (3.789)", "-1.15 | -2.08 | 0.575 | (2.658)", "-0.53 | -0.96 | 0.131 | 1.539", "0.00 | 0.00 | 0.000 | 0.714", "0.25 | 0.45 | 0.031 | 0.416", "0.50 | 0.90 | 0.124 | 0.191", "0.75 | 1.36 | 0.281 | 0.049", "1.00 | 1.81 | (0.454) | 0.000", "1.43 | 2.58 | (0.700) | 0.152", "1.84 | 3.33 | (1.240) | 0.611", "2.26 | 4.08 | (2.099) | 1.406", "2.69 | 4.87 | (3.341) | 2.600"]}, "host_crystal": {"primitive_cell_Å": ["3.0779 0.0000 0.0000", "-1.5390 2.6655 0.0000", "0.0000 0.0000 10.0772"], "supercell_matrix": [[0, 4, 0], [2, -1, -1], [-5, -2, 0]], "nearest_image_Å": 12.3, "means_over_directions_in_r²SCAN": {"optical_permittivity": 6.64, "static_permittivity": 10.0, "mean_longitudinal_optical_phonon_meV": 121}, "masses_of_one_band_and_valley_in_HSE06": {"electron": {"density_of_states": 0.35, "harmonic_mean": 0.34}, "hole": {"density_of_states": 1.6, "harmonic_mean": 0.68}}}, "notes_on_the_results": {"notes_with_values_in_HSE06_unless_they_name_another_method": ["Si_C–F_i(+2) is never the lowest charge (a negative U), by at least 0.41 eV: +3 and +1 are equal at 0.62 eV from the valence band's edge.", "This Si_C–F_i(+1) lies 0.10 eV above the lowest that was found at that charge, and so is metastable. The level between the two charges' lowest states is at 0.20 eV from the valence band's edge.", "In HSE06, DD-r²SCAN and r²SCAN the carrier changes its orbital on the defect between the minima. The curves keep to one orbital, so barriers beyond that change are less sure.", "In r²SCAN the level lies outside the gap, so one of the two charges would give up its carrier to a band."]}, "run_times": ["HSE06 relaxation and search for lower electronic states in our DFT code, 4 runs (161 atoms): 25 to 39 s each on one H100.", "HSE06 in our DFT code: both charges' relaxations, the points of both curves, and the searches for lower electronic states (161 atoms): 224 s on one H100.", "HSE06 relaxation of the perfect supercell, and band edges in the primitive cell, in our DFT code (160 atoms): 17 s on one H200.", "HSE06 electron–phonon couplings with the band edges in our DFT code (161 atoms): 146 s on one H100.", "DD-r²SCAN in our DFT code: both charges' relaxations, the points of both curves, and the searches for lower electronic states (161 atoms): 344 s on one H100.", "DD-r²SCAN relaxation of the perfect supercell, and band edges in the primitive cell, in our DFT code (160 atoms): 17 s on one H200.", "HISS in our DFT code: both charges' relaxations, the points of both curves, and the searches for lower electronic states (161 atoms): 309 s on one H100.", "HISS relaxation of the perfect supercell, and band edges in the primitive cell, in our DFT code (160 atoms): 24 s on one H200.", "r²SCAN in our DFT code: both charges' relaxations, the points of both curves, and the searches for lower electronic states (161 atoms): 1,588 s on 32 vCPUs (AMD EPYC 9755).", "r²SCAN relaxation of the perfect supercell, and band edges in the primitive cell, in our DFT code (160 atoms): 28 s on 32 vCPUs (AMD EPYC)."]}